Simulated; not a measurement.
{"formula": "TiVMn2", "space_group": "P4/mmm", "property": "Bader charges", "method": {"name": "r²SCAN, with Bader's analysis of the density", "program": "our DFT code", "known_error": "In our tests on over 100 crystals, our DFT code's and VASP's mean charges of an element differed by 0.01 e in the median, and by about 0.3 e at most, in perchlorates, where our DFT code's match a calculation with all the electrons."}, "notes": ["A Bader charge is not an oxidation state: in a salt it's usually smaller, and in an alloy it also counts how the atoms share the space.", "Our own script averages the atoms' charges, and gives any maximum of the density on a bond between two like atoms of a non-metal or metalloid to those atoms.", "Electrons between the atoms, as in an electride, count as an atom's unless the density has a maximum there.", "The remaining notes are on the crystal's structure and ground state.", "r²SCAN can give a metal moments that are too large, or that the real one lacks, and can choose the wrong order."], "caution": "The crystal's structure or ground state is in some doubt; see the notes after the results.", "values": {"mean_charges_e": {"Ti": 1.11, "V": 0.59, "Mn": -0.85}, "mean_basin_volumes_Å3": {"Ti": 10.1, "V": 11.7, "Mn": 15.7}}, "structure": {"cell": {"a": 4.218, "c": 2.984}, "sites": [["Ti", "1a", 0, 0, 0], ["V", "1c", 0.5, 0.5, 0], ["Mn", "2e", 0, 0.5, 0.5]], "relaxed_in": "r²SCAN", "starting_structure": "a calculated one from the Open Quantum Materials Database"}, "ground_state": {"method": "r²SCAN", "program": "our DFT code", "energy_above_hull_meV_per_atom": 23, "magnetic_order": "ferrimagnetic"}, "notes_on_the_results": {"notes": ["The remaining notes are on the crystal's structure and ground state.", "Another structure of this formula, one from OQMD in space group P4/mmm too but with its atoms arranged differently, lies 17 meV per atom below the crystal."]}, "run_times": {"this_property": ["Our DFT code, r²SCAN single point with Bader charges (4 atoms, 3,872 k-points, spin-polarised): 87 s on 4 vCPUs (Intel Xeon)."]}}